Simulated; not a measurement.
{"formula": "CrMn6B2", "space_group": "Immm", "property": "relaxed structure and formation energy", "method": {"name": "r²SCAN", "program": "dft", "known_error": "On magnetic metals in our tests, it missed measured formation enthalpies by 0.08 eV per atom and volumes by 2% on average. Its competing phases and elements may have used any of our builds. Put on one zero, their energies agreed within 0.13 meV per atom in nine of ten, but about one magnetic run in fifty ended in another state."}, "notes": ["A learned potential took the relaxation's first steps, and DFT finished it. No distortion of lower symmetry was looked for, except any that an order of spins or orbitals brings, so the crystal may be unstable against one.", "The hull is built from a list of measured and predicted phases of these elements, in the same method. Most of those were relaxed by a learned potential and then loosely by DFT, which in a few left the potential's cell as it was.", "In our tests the cohesive energies of 22 transition metals missed by 0.4 eV per atom on average, and a compound carries its elements' errors in proportion.", "The states at the Fermi level are averaged over about 0.1 eV.", "A label such as Cr1 counts that element's sites, in the structure's order.", "Our list of phases has no other structure of this formula, so none was compared.", "r²SCAN puts the magnetic metals Cr, Fe and Co too low in energy beside many of their compounds, so one that has been made can seem unstable, most of all where that element is among its competing phases. In our tests, the formation energies of CoSb, Co₂P, Zr₂Co, HfCo₂, FeGe, FeSi and Cr₃Si lay about 0.1 to 0.2 eV per atom above measured ones, but those of Pt's alloys with Cr or Fe (CrPt₃, FePt, FePt₃ and Fe₃Pt) lay about as far below.", "r²SCAN can give a metal moments that are too large, or that the real one lacks, and can choose the wrong order.", "r²SCAN's large moments on Mn made several metals' volumes over 5% too large in our tests."], "values": {"formation_energy_eV_per_atom": -0.103, "energy_above_hull_meV_per_atom": 105, "cohesive_energy_eV_per_atom": 4.02, "band_gap_eV": 0.0, "states_at_fermi_level_per_eV_per_atom": 0.56, "unenhanced_sommerfeld_coefficient_mJ_per_K2_per_mol_of_atoms": 1.32, "density_g_per_cm3": 6.45, "volume_Å3_per_atom": 11.54, "magnetic_order": "ferrimagnetic", "kind_of_order_is_decided_in_this_method": true, "net_moment_μB_per_formula_unit": 15.82, "dimensions_of_bonding": 3, "is_polar": false, "nearest_neighbours_Å": {"B–B": 1.81, "Mn–B": 2.18, "Cr–B": 2.39, "Cr–Mn": 2.45}, "neighbours": {"Cr1": "2 B at 2.39 Å and 8 Mn (4 at 2.45 and 4 at 2.47 Å)", "Cr2": "12 Mn (4 at 2.51, 4 at 2.62 and 4 at 2.72 Å) [icosahedron]", "Mn1": "2 B at 2.18 and 2.45 Å, 2 Cr at 2.45 and 2.51 Å and 9 Mn at 2.62 to 2.90 Å", "Mn2": "3 B (1 at 2.19 and 2 at 2.31 Å), 10 Mn at 2.62 to 2.95 Å and 1 Cr at 2.62 Å", "Mn3": "3 B (2 at 2.23 and 1 at 2.30 Å), 2 Cr at 2.47 and 2.72 Å and 10 Mn at 2.67 to 3.04 Å", "B1": "8 Mn (2 at 2.18, 2 at 2.30 and 4 at 2.31 Å) and 1 Cr at 2.39 Å", "B2": "1 B at 1.81 Å and 8 Mn (2 at 2.19, 4 at 2.23 and 2 at 2.45 Å)"}, "lowest_mixture_of_other_formulas": [{"formula": "MnB", "space_group": "Pnma", "share_of_atoms": 0.444, "formation_energy_eV_per_atom": -0.468, "structure_is_from": "the Materials Project"}, {"formula": "Mn", "share_of_atoms": 0.444}, {"formula": "Cr", "share_of_atoms": 0.111}], "energy_above_that_mixture_meV_per_atom": 105}, "structure": {"cell": {"a": 7.154, "b": 7.229, "c": 8.034}, "sites": [["Cr", "2a", 0, 0, 0], ["Cr", "2c", 0.5, 0.5, 0], ["Mn", "8l", 0, 0.2008, 0.2451], ["Mn", "8m", 0.3093, 0, 0.3249], ["Mn", "8n", 0.2878, 0.1886, 0], ["B", "4g", 0, 0.3306, 0], ["B", "4j", 0.5, 0, 0.1125]], "relaxed_in": "r²SCAN", "before_relaxation": {"source": "a calculated one from the Alexandria database", "space_group": "Immm", "cell": {"a": 6.78, "b": 6.81, "c": 7.568}, "sites": [["Cr", "2a", 0, 0, 0], ["Cr", "2c", 0.5, 0.5, 0], ["Mn", "8l", 0, 0.1995, 0.2477], ["Mn", "8m", 0.299, 0, 0.3215], ["Mn", "8n", 0.2885, 0.1944, 0], ["B", "4g", 0, 0.3503, 0], ["B", "4j", 0.5, 0, 0.1162]]}}, "notes_on_the_results": {"notes": ["The formation energy is relative to antiferromagnetic bcc Cr, antiferromagnetic δ-Mn (lower in r²SCAN than its usual form) and α-rhombohedral B."]}, "run_times": {"relaxation_and_ground_state": ["The learned potential PET-OMat, first guess at the structure, which DFT may not use (18 atoms): 9 s on 4 vCPUs (AMD EPYC).", "r²SCAN single point (18 atoms, 4×4×4 k-mesh, spin-polarised): 2.2 min on 16 vCPUs (Intel Xeon).", "r²SCAN relaxation, 7 runs (spin-polarised): from 27 s (18 atoms, 192 k-points, 5 steps) to 93 s (36 atoms, 96 k-points, 8 steps) on 16 vCPUs, summing to 7.0 min.", "r²SCAN single point, 74 runs (spin-polarised): from 9 s to 2.0 min (both of those: 18 atoms, 6×6×6 k-mesh, light settings) on 16 vCPUs, summing to 46 min.", "r²SCAN single point with band energies (18 atoms, 432 k-points, bands at 176 k-points, spin-polarised): 53 s on 16 vCPUs (Intel Xeon).", "Together these used 15 vCPU-hours."]}}